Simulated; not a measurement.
{"formula": "Ba2PrSbO6", "space_group": "R-3", "property": "thermal expansion", "method": {"name": "the quasi-harmonic approximation to first order (Grüneisen's relation), by finite displacements in r²SCAN", "program": "Our DFT code for the forces and stresses, with our own scripts for the phonons and their sums", "known_error": "In our test of r²SCAN on 31 insulators without moments, mostly simple and all bonded in three dimensions, the mean coefficient near 300 K was typically 9% from the measured one, and nine in ten were within 20%, while the seven whose axes were compared, all uniaxial, were typically 1 × 10⁻⁶/K off along an axis and 4 at worst, which a crystal that expands more may exceed."}, "notes": ["The phonons are frozen waves at 2 special wavevectors, in supercells of up to 40 atoms, with the crystal pulled and pushed by up to 0.8%.", "The modes and the stiffness are kept as at 0 K, so above 300 K a real crystal's coefficient usually rises further than these do.", "The full quasi-harmonic approximation, which lets the crystal soften as it swells, tends to overshoot in insulators. Here the full approximation takes each frequency as a straight line in the strain. In our test on seven cubic crystals, a fifth to a third of its rise over the first-order value came from that simplification.", "The listed modes are at the volume of 0 K, and their Grüneisen parameters are for pressure from all sides. A single mode's is less sure than a group's, above all at a low frequency.", "Left out are defects, melting and other changes of phase, and any anharmonicity beyond the modes' shift with strain.", "A mean coefficient is over the directions, and at one temperature unless a range is named. The bulk moduli are Reuss's bound. Those at 0 and 300 K are the static lattice's at those temperatures' volumes, so they have only the softening that comes from swelling. The modes are grouped by frequency, and their Grüneisen parameters are weighted by heat capacity. Those, the thermal pressures and any compliances are at the volume of 0 K with zero-point motion, and the mean coefficient is the thermal pressure over three times the modulus there.", "Wavevectors q are in the reciprocal axes of the conventional cell.", "Our tests of these vibrations against measurement had no crystal with a partly filled 4f shell in the core.", "The values leave out spin–orbit coupling.", "The remaining notes are on the crystal's structure and ground state.", "Pr is calculated as trivalent, with its 4f electrons held in the core, so their moment and levels are left out. Its PAW file is pslibrary's, regenerated with an added f projector that was set by agreement with VASP.", "Pr's filled 4f level can really lie above the anions' bands, and narrow the gap greatly.", "The gap in r²SCAN is usually too narrow, unless a real 4f level lies inside it.", "The ground state's values with spin–orbit coupling are our DFT code's without it, plus the changes that VASP finds in r²SCAN, since our DFT code can't add it with our PAW files that hold 4f electrons in the core."], "caution": "Some of these results are doubtful; see the notes after them.", "values": {"mean_linear_expansion_at_300_K_1e-6_per_K": 8.3, "expansion_by_axis_at_300_K_1e-6_per_K": {"a": 1.9, "b": 1.9, "c": 21}, "thermal_pressure_by_axis_at_300_K_MPa_per_K": {"a": 2.5, "b": 2.5, "c": 4.3}, "compliances_at_0_K_per_TPa": {"S11 + S12": 4.6, "S13": -2.25, "S33": 7.55}, "mean_linear_expansion_by_temperature_1e-6_per_K": {"100 K": 5.2, "200 K": 7.2, "300 K": 8.3, "400 K": 8.8, "500 K": 9.1, "700 K": 9.5, "1000 K": null, "1300 K": null}, "mean_linear_expansion_from_300_to_1000_K_1e-6_per_K": null, "fully_quasi_harmonic_expansion_at_300_K_1e-6_per_K": 8.8, "mean_gruneisen_parameter_at_300_K": 1.5, "mean_frequency_by_third_of_the_modes_cm-1": {"lowest": 92, "middle": 229, "highest": 521}, "gruneisen_parameter_by_third_of_the_modes": {"lowest": 2.0, "middle": 1.1, "highest": 1.2}, "part_of_mean_expansion_by_third_of_the_modes_1e-6_per_K": {"lowest": 4.4, "middle": 2.3, "highest": 1.6}, "thermal_pressure_at_300_K_MPa_per_K": 3.2, "zero_point_swelling_percent_of_volume": 0.55, "volume_at_300_K_Å3_per_atom": 16.18, "density_at_300_K_g_per_cm3": 6.5, "static_bulk_modulus_GPa": 132, "bulk_modulus_at_0_K_GPa": 129, "bulk_modulus_at_300_K_GPa": 127, "heat_capacity_at_constant_pressure_at_300_K_J_per_K_mol_atoms": 21.0, "specific_heat_at_300_K_J_per_g_K": 0.331, "calculated_wavevectors": [{"at": "q = (0, 1/2, 1/4)", "percent_of_zone": 75.0, "modes_as_cm-1_and_gruneisen_parameter": [[60, 0.1], [65, 3.4], [72, 2.2], [76, 3.3], [84, 2.4], [88, 2.1], [106, 1.1], [126, 1.7], [132, 1.5], [134, 1.3], [149, 0.0], [166, 2.0], [172, 2.28], [189, 1.6], [193, 1.66], [231, 0.71], [255, 0.47], [275, 1.23], [325, 0.53], [336, 0.68], [340, 0.46], [350, 0.66], [405, 0.75], [420, 0.68], [538, 2.03], [550, 1.95], [595, 1.85], [601, 1.87], [698, 1.42], [715, 1.39]]}, {"at": "q = (0, 0, 3/4)", "percent_of_zone": 25.0, "modes_as_cm-1_and_gruneisen_parameter": [[49, 1.2], [49, 1.2], [74, 3.4], [79, 1.5], [79, 1.5], [86, 1.8], [106, 2.8], [106, 2.8], [117, 1.4], [124, 3.1], [124, 3.1], [159, 2.9], [182, 1.3], [182, 1.3], [218, 1.0], [240, 0.56], [240, 0.56], [261, 1.61], [327, 0.68], [327, 0.68], [361, 0.68], [361, 0.68], [369, 0.46], [403, 0.44], [538, 2.03], [538, 2.03], [601, 1.86], [601, 1.86], [693, 1.42], [727, 1.37]]}]}, "measured": ["Measured on PrBa2SbO6 (Fm-3m): density 6.676 g/cm³."], "structure": {"cell": {"a": 6.116, "c": 14.831}, "sites": [["Ba", "6c", 0, 0, 0.2514], ["Pr", "3a", 0, 0, 0], ["Sb", "3b", 0, 0, 0.5], ["O", "18f", 0.0296, 0.4686, 0.2441]], "relaxed_in": "r²SCAN", "starting_structure": "a calculated one from the Materials Project"}, "ground_state": {"method": "r²SCAN", "program": "our DFT code", "energy_above_hull_meV_per_atom": 0, "magnetic_order_without_4f_moments": "none"}, "notes_on_the_results": {"notes": ["As a check, a set that samples the zone more coarsely (one special wavevector, in a supercell of 20 atoms) gives a mean coefficient of 8.4 × 10⁻⁶/K and a mean Grüneisen parameter of 1.52, both at 300 K. Along an axis the two sets' coefficients differ by up to 0.4 × 10⁻⁶/K. Both sets were chosen by the learned potential PET-OMat, which gives 9.0 × 10⁻⁶/K for the mean coefficient at 300 K, on a structure that the potential relaxed and DFT didn't.", "By 1000 K its length along an axis has changed by over 1.7%, beyond which this first-order theory isn't trusted. At face value, and if the crystal stays solid, its mean coefficients in 10⁻⁶/K are 9.6 at 1000 K, 9.7 at 1300 K and an average of 9.3 from 300 to 1000 K, none of which is counted as a result.", "In the coarser set of wavevectors, the Grüneisen parameters of the groups of modes differ by up to 0.07, and their mean frequencies by up to 2%.", "Modes with a negative Grüneisen parameter cancel under 1% of what the rest adds to the mean coefficient. In the coarser set that share is 0%.", "In DFT the crystal has no imaginary mode at the wavevectors that were calculated for these numbers, near the volume that zero-point motion gives it. It is stable throughout the zone in the learned potential PET-OMat, on a structure that the potential relaxed and DFT didn't.", "The expansion and the heat capacity lack the part of the 4f electrons that are held in the core.", "A separate calculation of its harmonic spectrum, by frozen waves, found no imaginary mode at its own wavevectors."]}, "run_times": {"this_property": ["The learned potential PET-OMat, relaxation, and quasi-harmonic phonons in supercells (10-atom unit cell): 46 s on 4 vCPUs (Intel Xeon).", "Our DFT code, r²SCAN single point, 90 runs: from 6 s (10 atoms, 5×5×5 k-mesh) to 71 s (20 atoms, 36 k-points) on 4 vCPUs (Intel Xeon), summing to 52 min.", "Our DFT code, r²SCAN single point, 80 runs (40 atoms, 16 k-points): from 8 s to 62 s on 16 vCPUs, summing to 29 min.", "Together these used 11 vCPU-hours."]}}